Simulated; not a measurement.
{"formula": "Cs2Cu3HfF12", "space_group": "R-3m", "property": "magnetic ordering temperature, exchange couplings and magnons", "method": {"name": "r²SCAN+U (U = 3 eV on Cu) fit to collinear orders' energies, with a classical Monte Carlo", "program": "The DFT code and UppASD 6.0.2", "known_error": "Our tests had too few crystals with such spins to give its error."}, "notes": ["These values belong to the calculated collinear order, which may well not be the real one, and another order would have others.", "The couplings are from the energies of collinear orders, with the relaxed crystal held. 11 runs were made, in cells of up to 36 atoms. The k-meshes have 18 to 50 points. The order's distortion, which is averaged out of the structure, is left out of these runs too. It lowers the calculated order, so the model can understate that order's stability and its ordering temperature.", "The Curie–Weiss temperature is much rougher than an ordering temperature, and can have the wrong sign where couplings compete.", "With the same couplings, quantum spins S would have mean-field and Curie–Weiss temperatures (S + 1)/S times as large as these classical ones.", "With a U the couplings and magnons may still be too strong. Classical spins order too low, which can hide that in the temperature.", "The values leave out spin–orbit coupling.", "The remaining notes are on the crystal's structure and ground state.", "A non-collinear magnetic order, of which none was calculated, may be lower.", "In our tests on five chlorides and bromides, the gap in r²SCAN with a U was up to 1.5 eV too narrow. We have tested no fluoride, whose gap may be several eV too narrow.", "r²SCAN+U can choose the wrong magnetic order, or give one to a crystal that really has none."], "caution": "Some of these results are doubtful; see the notes after them.", "structure": {"cell": {"a": 7.159, "c": 20.383}, "sites": [["Cs", "6c", 0, 0, 0.3963], ["Cu", "9d", 0.5, 0, 0.5], ["Hf", "3a", 0, 0, 0], ["F", "18h", 0.13, 0.87, 0.1808], ["F", "18h", 0.1342, 0.8658, 0.9453]], "relaxed_in": "r²SCAN+U (U = 3 eV on Cu)", "starting_structure": "a calculated one from the Materials Cloud three-dimensional crystals database, as copied in the data set Massive Atomic Diversity"}, "values": {"neel_temperature_K": null}, "ground_state": {"method": "r²SCAN+U", "program": "dft", "energy_above_hull_meV_per_atom": 1, "magnetic_order": "antiferromagnetic", "kind_of_order_is_decided_in_this_method": false}, "notes_on_the_results": {"notes": ["Without a U, this fit gave KCuF₃ five times its measured temperature, so with spins on Cu none of the figures below is given as a value.", "They are fitted to E = −Σ J e·e over pairs of unit vectors, so a positive J favours parallel spins. There are 5 couplings, out to 7.2 Å, which take in those of longer bonds. Of the couplings, 3 are too small to tell from none, and taken as none. The fit misses the energies by 0.05 meV per spin, where those energies span 23 meV per spin. The spins are Cu 1.0 μB, by the orders' net moments. One of the orders lies 0.51 meV per spin below the calculated order.", "The chief couplings in meV, each with the first atom's number of such neighbours and how their spins lie: Cu–Cu −8.3 (4 at 3.58 Å, 67% opposed), −0.32 (4 at 6.20 Å, 33% opposed).", "All of one atom's couplings add up to: Cu +10.6 meV. In such a sum each counts as positive where it favours this order. In the model, parallel spins lie 23 meV per spin above this order, with the structure held.", "Cooled in UppASD, the model ends in a spiral or canted state, 3.3 meV per spin below this order. That gain is 38.3% of the cooled state's energy. In that state the Cu–Cu pairs at 3.58 Å that are parallel in this order have a mean cosine of −0.50, and the Cu–Cu pairs at 3.58 Å that are opposed in this order have a mean cosine of −0.50.", "In a classical Monte Carlo (UppASD) the cooled state orders at 8.4 K, against 67 K in mean field. That state isn't the collinear order that was calculated. In one direction its order has next to no stiffness, since its layers or chains are hardly coupled or since couplings cancel, and a lone layer or chain of such spins never quite orders. So the Monte Carlo's figure is only an estimate: the temperature at which the order spreads across the finite sample that was simulated, or across one of its layers. Whether and where the real crystal orders would depend on its anisotropy and on quantum fluctuations, which are left out. The Curie–Weiss temperature is −133 K.", "The remaining notes are on the crystal's structure and ground state.", "The magnetic order is undecided, since the lowest states are too close to rank with confidence.", "The gap depends on the order: in r²SCAN+U and on the same k-points, another state, with a net moment of 1.0 μB per formula unit, has a gap that is 0.17 eV narrower.", "In its magnetic order, a distortion shifts atoms by up to 0.02 Å, which is averaged out in the structure that is given."]}, "run_times": {"this_property": ["r²SCAN+U single point, 10 runs (spin-polarised): from 13 s (36 atoms, 25 k-points) to 44 s (36 atoms, 18 k-points) on 16 vCPUs (AMD EPYC), summing to 4.2 min.", "r²SCAN+U single point (18 atoms, 50 k-points, spin-polarised): 21 s on 4 vCPUs (AMD EPYC).", "UppASD, classical Heisenberg Monte Carlo temperature scan with the model's ground state (6 spins and 24 couplings per cell, supercells of some thousands of spins): 3.0 min on 16 vCPUs (AMD EPYC).", "Together these used 1.9 vCPU-hours."]}}